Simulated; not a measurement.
{"formula": "C19H15OP", "space_group": "P-1", "property": "band gap", "method": {"name": "HSE06, without phonons or spin–orbit coupling, but for the values that name the coupling", "program": "dft", "known_error": ""}, "notes": ["Coordinates of k are in the reciprocal axes of the conventional cell."], "values": {"band_gap_eV": 3.19, "gap_type": "direct", "valence_top_at": "zone-boundary point k = (0, 0.5, −0.5)", "conduction_bottom_at": "zone-boundary point k = (0, 0.5, −0.5)", "least_direct_gap_eV": 3.19, "band_gap_with_spin_orbit_eV": 3.19}, "structure": {"cell": {"a": 8.304, "b": 10.131, "c": 10.062, "alpha": 106.15, "beta": 102.81, "gamma": 110.89}, "sites": [["C", "2i", 0.0275, 0.0606, 0.3667], ["C", "2i", -0.0055, 0.6981, -0.006], ["C", "2i", 0.0412, 0.1977, 0.4573], ["C", "2i", 0.0843, 0.6314, 0.4433], ["C", "2i", 0.0567, 0.8299, 0.965], ["C", "2i", 0.1153, 0.7779, 0.5492], ["C", "2i", 0.0926, 0.6967, 0.1251], ["C", "2i", 0.145, 0.0531, 0.7335], ["C", "2i", 0.2157, 0.9604, 0.0664], ["C", "2i", 0.2506, 0.8268, 0.2267], ["C", "2i", 0.2921, 0.8936, 0.6501], ["C", "2i", 0.3023, 0.0306, 0.7415], ["C", "2i", 0.3148, 0.9607, 0.1985], ["C", "2i", 0.3627, 0.5878, 0.8779], ["C", "2i", 0.384, 0.7052, 0.8272], ["C", "2i", 0.4549, 0.3835, 0.3207], ["C", "2i", 0.4294, 0.483, 0.8271], ["C", "2i", 0.4781, 0.5021, 0.2714], ["C", "2i", 0.474, 0.7195, 0.7262], ["H", "2i", -0.0187, 0.8317, 0.8631], ["H", "2i", 0.0615, 0.4441, 0.6302], ["H", "2i", 0.1307, 0.4021, 0.0848], ["H", "2i", 0.0447, 0.5946, 0.1491], ["H", "2i", 0.1489, 0.0416, 0.3754], ["H", "2i", 0.1741, 0.2884, 0.5369], ["H", "2i", 0.1566, 0.1601, 0.8066], ["H", "2i", 0.2613, 0.0628, 0.0427], ["H", "2i", 0.2923, 0.5778, 0.9561], ["H", "2i", 0.324, 0.8257, 0.33], ["H", "2i", 0.3288, 0.7848, 0.8655], ["H", "2i", 0.3843, 0.3734, 0.3986], ["H", "2i", 0.4256, 0.5831, 0.312], ["H", "2i", 0.4347, 0.121, 0.8214], ["H", "2i", 0.4098, 0.3902, 0.8649], ["P", "2i", 0.498, 0.8657, 0.6488], ["O", "2i", 0.2039, 0.5908, 0.4306]], "relaxed_in": "r²SCAN+rVV10", "starting_structure": "a measured one from the Crystallography Open Database"}, "ground_state": {"method": "r²SCAN+rVV10", "program": "dft", "energy_above_hull_meV_per_atom": 209, "band_gap_eV": 2.35, "magnetic_order": "none"}, "notes_on_the_results": {"notes": ["Spin–orbit coupling doesn't change the gap in r²SCAN on this structure, and so is taken not to change HSE06's.", "The remaining notes are on the crystal's structure and ground state.", "Its volume ends 8% smaller than in the measured structure from which it began. The calculation leaves out thermal and zero-point expansion."]}, "run_times": {"this_property": ["HSE06 single point with band energies (72 atoms, 12 k-points, bands at 4 k-points): 41 s on 32 vCPUs (Intel Xeon).", "r²SCAN single point, 2 runs (72 atoms): 11 s (18 k-points) and 21 s (72 k-points) on 16 vCPUs.", "r²SCAN single point with band energies, 2 runs (72 atoms, 18 k-points): 10 s (bands at 7 k-points) and 25 s (bands at 70 k-points) on 16 vCPUs (AMD EPYC).", "r²SCAN+SOC single point with band energies (72 atoms, 18 k-points, with a search for the band edges over many further k-points): 26 s on 16 vCPUs (Intel Xeon).", "Together these used 47 vCPU-minutes.", "Of these, the runs added for a study of the band edges with spin–orbit coupling (methods run: r²SCAN, r²SCAN+SOC) used 25 vCPU-minutes.", "A calculation may also rest on runs that weren't added for it."]}}